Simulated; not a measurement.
{"material": "amorphous Ge₆₈Si₁₇Al₁₅ oxide", "family": "optical oxide films and glasses", "design": {"base": "Ge", "second": "Si", "second_percent": 17, "third": "Al", "third_percent": 15, "fourth": null, "fourth_percent": 0}, "nominal_atomic_percent": {"Al": 5.13, "Ge": 23.25, "O": 65.81, "Si": 5.81}, "method": "One cell of this glass, which learned potentials quenched from the melt and DFT then relaxed. One cell's values scatter about the glass's. Springs kept the hot anions from pairing. So fast a quench leaves more disorder than a real glass has, and the composition may really crystallise or unmix. VASP then calculated the cells in r²SCAN+rVV10 at one k-point, without spin. A cell counts as relaxed if no force is over 0.15 eV/Å. A learned potential proposes how the ions follow a strain or a field, and directions in which it slides are pinned. That can leave one cell's modulus a fifth too high. The moduli are Voigt's averages, an upper bound. Neighbours are counted within 1.32 times the cation's usual distance to its three nearest anions, and their means are over the cations. The mean bond length averages each kind of bond's median. The formation energy is from the elements' crystals and molecules, whose runs had their own cutoff and k-meshes, with no correction. The electrons' responses are plain r²SCAN's. The spectrum is of independent electrons on a finer mesh, with the empty bands raised by HSE06's shift. Tauc's line is fitted where α is 30,000 to 200,000 per cm, and no gap is given where it ends well below the cells' lowest transitions. The index is at 633 nm, from ε∞ in a finite field, with that spectrum's dispersion.", "check_against_measurements": {"summary": "Against measurements on dense films and bulk glasses of oxides and oxynitrides, this method's mean error, and its root-mean-square error in a change, were: density 1% low and 5% (45 cases); Young's modulus 18% low and 21% (29 cases); index 1% high and 3% (34 cases); dielectric constant κ 3% low and 37% (76 cases); Tauc gap 13% low and 23% (31 cases, and 1 with no value). Over amorphous materials of all sorts, they were 1% high and 2% for 50 bond lengths, and 1% high and 13% for 53 coordination numbers. No formation energy or thermal conductivity was compared.", "properties": {"density": {"bar": "met", "least_change_taken_as_resolved": "12%"}, "Young's modulus": {"bar": "missed, with an error in a change of 21% (23% among films), against a bar of 11% and 64% for predicting no change", "least_change_taken_as_resolved": "26%"}, "refractive index": {"bar": "missed, with an error in a change of 4.1% among films, against a bar of 3.5% and 19% for predicting no change", "least_change_taken_as_resolved": "7%"}, "dielectric constant κ": {"bar": "missed, with an error in a change of 37% (45% among films), against a bar of 15% and 90% for predicting no change", "least_change_taken_as_resolved": "57%"}, "Tauc gap": {"bar": "missed, with an error in a change of 23%, against a bar of 9% and 39% for predicting no change", "least_change_taken_as_resolved": "26%"}, "mean bond length": {"bar": "missed, with an error in a change of 2.7% among films, against a bar of 2% and 22% for predicting no change", "least_change_taken_as_resolved": "4%"}, "mean coordination number": {"bar": "missed, with an error in a change of 13% (15% among films), against a bar of 10% and 69% for predicting no change", "least_change_taken_as_resolved": "17%"}}}, "atoms_in_the_cell": {"Al": 6, "Ge": 23, "O": 67, "Si": 6}, "density_g_per_cm3": 3.366, "youngs_modulus_gpa": 52.754, "mean_coordination": 4.057, "mean_bond_length_angstrom": 1.731, "formation_energy_ev_per_atom": -2.115, "static_dielectric_constant": 5.596, "refractive_index": 1.614, "tauc_gap_ev": 4.653, "bulk_modulus_gpa": 35.61, "shear_modulus_gpa": 21.049, "electronic_dielectric_constant": 2.557, "hse06_gap_between_levels_at_gamma_ev": 4.397, "failures": [], "structure_from_the_learned_potential": {"cubic_cell_side_angstrom": 11.533, "positions_angstrom": {"Al": [[9.075, 10.962, 11.502], [2.901, 8.322, 6.645], [3.481, 0.766, 5.006], [7.557, 8.428, 4.191], [6.349, 9.252, 11.038], [5.91, 7.216, 1.873]], "Ge": [[8.438, 1.554, 6.196], [1.312, 0.636, 7.403], [0.851, 3.796, 1.766], [5.326, 9.619, 6.476], [2.665, 10.968, 2.299], [11.134, 10.01, 8.74], [9.656, 7.235, 8.873], [5.932, 2.862, 4.462], [10.631, 8.457, 1.8], [1.091, 9.4, 11.479], [8.53, 7.016, 0.217], [9.441, 3.631, 2.584], [7.978, 9.675, 8.502], [3.942, 1.059, 11.189], [3.82, 9.799, 9.499], [2.377, 3.916, 10.604], [9.857, 10.54, 4.565], [0.35, 6.844, 7.333], [3.49, 5.273, 1.419], [11.362, 1.476, 3.323], [9.191, 1.915, 9.354], [5.351, 10.054, 3.679], [7.859, 3.947, 11.265]], "O": [[4.115, 11.522, 9.839], [6.551, 9.58, 5.098], [6.227, 3.977, 0.314], [3.879, 9.771, 2.716], [1.828, 8.717, 5.323], [6.118, 4.596, 4.668], [3.013, 0.559, 0.978], [2.018, 7.101, 7.601], [8.938, 9.349, 3.698], [10.516, 3.06, 9.152], [9.399, 7.145, 1.709], [8.766, 0.028, 5.429], [6.505, 2.692, 2.753], [10.884, 9.567, 5.606], [4.202, 3.684, 1.823], [2.736, 0.895, 6.551], [9.541, 10.412, 8.159], [6.506, 10.183, 7.716], [0.419, 2.567, 4.582], [11.09, 11.319, 3.571], [5.484, 1.471, 0.727], [8.58, 4.494, 3.786], [7.653, 6.808, 4.728], [1.211, 1.702, 8.797], [0.396, 3.585, 6.994], [3.643, 9.686, 7.738], [3.243, 5.29, 11.203], [7.899, 0.283, 0.935], [4.372, 2.189, 4.576], [1.549, 4.264, 9.117], [9.598, 2.832, 5.9], [4.559, 8.097, 6.104], [0.336, 7.966, 0.591], [1.308, 10.217, 1.484], [0.835, 2.044, 2.032], [4.269, 6.754, 1.73], [7.829, 9.951, 10.281], [11.119, 8.249, 8.38], [9.561, 7.758, 10.525], [0.954, 3.653, 0.03], [11.334, 1.038, 6.586], [1.999, 5.013, 2.294], [10.937, 4.514, 2.39], [6.097, 11.478, 2.939], [5.682, 10.437, 0.551], [11.392, 10.19, 10.449], [6.868, 2.012, 5.661], [8.231, 7.937, 8.135], [6.896, 7.774, 0.389], [3.562, 2.608, 10.531], [4.532, 10.804, 5.231], [9.671, 0.638, 10.392], [8.914, 3.373, 0.947], [11.402, 7.007, 5.678], [9.832, 9.835, 1.081], [8.284, 5.574, 10.796], [10.578, 5.902, 8.167], [9.688, 1.99, 3.103], [2.459, 9.187, 10.425], [11.499, 8.309, 3.323], [8.413, 1.285, 7.916], [2.348, 0.339, 3.725], [6.85, 5.872, 2.399], [6.237, 8.585, 2.932], [1.034, 10.525, 7.935], [7.856, 2.913, 9.9], [5.175, 8.811, 9.88]], "Si": [[7.292, 5.472, 3.916], [11.184, 2.563, 5.99], [0.301, 8.425, 4.908], [5.617, 3.035, 1.46], [6.398, 0.092, 1.355], [0.491, 3.158, 8.571]]}}, "structure_relaxed_by_dft": {"cubic_cell_side_angstrom": 11.488, "positions_angstrom": {"Al": [[9.051, 10.916, 11.451], [2.92, 8.247, 6.621], [3.453, 0.77, 4.991], [7.536, 8.4, 4.168], [6.327, 9.224, 10.992], [5.896, 7.193, 1.86]], "Ge": [[8.398, 1.545, 6.158], [1.318, 0.649, 7.389], [0.836, 3.782, 1.756], [5.304, 9.585, 6.451], [2.637, 10.932, 2.29], [11.099, 9.962, 8.683], [9.621, 7.184, 8.857], [5.891, 2.858, 4.426], [10.59, 8.426, 1.827], [1.064, 9.349, 11.432], [8.512, 6.995, 0.235], [9.386, 3.581, 2.579], [7.952, 9.643, 8.464], [3.92, 1.062, 11.129], [3.795, 9.741, 9.462], [2.381, 3.933, 10.55], [9.839, 10.483, 4.562], [0.373, 6.782, 7.33], [3.462, 5.27, 1.432], [11.347, 1.442, 3.308], [9.148, 1.911, 9.31], [5.326, 10.019, 3.664], [7.816, 3.939, 11.21]], "O": [[4.067, 11.474, 9.777], [6.538, 9.553, 5.08], [6.18, 3.997, 0.297], [3.851, 9.727, 2.701], [1.838, 8.676, 5.328], [6.059, 4.594, 4.632], [3.025, 0.591, 1.001], [2.046, 7.037, 7.592], [8.929, 9.296, 3.671], [10.457, 3.078, 9.124], [9.359, 7.109, 1.743], [8.724, 0.014, 5.399], [6.487, 2.689, 2.722], [10.84, 9.504, 5.624], [4.163, 3.664, 1.814], [2.746, 0.933, 6.547], [9.509, 10.376, 8.096], [6.476, 10.163, 7.692], [0.434, 2.563, 4.553], [11.084, 11.239, 3.572], [5.476, 1.483, 0.694], [8.527, 4.441, 3.789], [7.625, 6.783, 4.709], [1.193, 1.716, 8.782], [0.392, 3.582, 6.963], [3.639, 9.632, 7.694], [3.246, 5.306, 11.164], [7.875, 0.277, 0.934], [4.33, 2.184, 4.528], [1.541, 4.29, 9.068], [9.556, 2.828, 5.867], [4.577, 8.04, 6.065], [0.338, 7.908, 0.613], [1.275, 10.214, 1.457], [0.833, 2.022, 1.994], [4.252, 6.742, 1.768], [7.807, 9.926, 10.247], [11.085, 8.197, 8.343], [9.531, 7.753, 10.498], [0.952, 3.656, 0.018], [11.291, 1.033, 6.554], [1.973, 5.003, 2.309], [10.868, 4.49, 2.376], [6.043, 11.461, 2.923], [5.64, 10.411, 0.534], [11.333, 10.146, 10.399], [6.827, 2.005, 5.622], [8.192, 7.896, 8.114], [6.873, 7.754, 0.387], [3.558, 2.617, 10.467], [4.503, 10.768, 5.216], [9.645, 0.638, 10.345], [8.856, 3.324, 0.938], [11.369, 6.95, 5.673], [9.795, 9.791, 1.078], [8.27, 5.563, 10.75], [10.552, 5.842, 8.169], [9.658, 1.941, 3.102], [2.442, 9.112, 10.386], [11.483, 8.269, 3.33], [8.364, 1.271, 7.878], [2.306, 0.344, 3.723], [6.85, 5.854, 2.369], [6.226, 8.566, 2.907], [1.061, 10.483, 7.905], [7.8, 2.902, 9.845], [5.159, 8.758, 9.84]], "Si": [[7.261, 5.448, 3.897], [11.142, 2.559, 5.955], [0.315, 8.371, 4.917], [5.584, 3.038, 1.437], [6.367, 0.108, 1.342], [0.478, 3.176, 8.547]]}}, "run_times": ["melt and quench on the learned potential PET-MAD-S 1.6 (with VASP's single points, to correct its pressure), 6 runs (97 to 102 atoms): 5,889 to 11,684 s each on 4 vCPUs (AMD EPYC).", "r²SCAN+rVV10 relaxation in VASP, 6 runs (97 to 102 atoms): 594 to 2,361 s each on 16 vCPUs (AMD EPYC, Intel Xeon).", "r²SCAN response to a field in VASP, 4 runs (97 to 102 atoms): 2,310 to 3,250 s each on 16 vCPUs (AMD EPYC, Intel Xeon).", "r²SCAN response to a field in VASP (again, by damped steps, as the Born charges had missed their sum rule), 3 runs (97 to 102 atoms): 3,997 to 4,793 s each on 16 vCPUs (AMD EPYC).", "r²SCAN+rVV10 force constants in VASP, 4 runs (97 to 102 atoms): 856 to 2,110 s each on 16 vCPUs (AMD EPYC).", "r²SCAN+rVV10 elastic constants in VASP, 6 runs (97 to 102 atoms): 2,198 to 4,895 s each on 16 vCPUs (AMD EPYC, Intel Xeon).", "HSE06 levels in VASP, 4 runs (97 to 102 atoms): 253 to 390 s each on 16 vCPUs (AMD EPYC, Intel Xeon).", "r²SCAN optical spectrum in VASP, 4 runs (97 to 102 atoms): 743 to 1,505 s each on 16 vCPUs (AMD EPYC, Intel Xeon)."]}